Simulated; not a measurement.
{"formula": "Rb2ReF6", "space_group": "P-3m1", "property": "magnetic ground state among collinear orders", "method": {"name": "r²SCAN", "program": "dft", "known_error": "On insulators without a U in our tests, it told rightly whether a magnet has a net moment or is an antiferromagnet in 124 of 135, missed measured ordered moments by 0.4 μB on average, and gave an order to 9 of 22 that really have none. Its competing phases and elements may have used any of our builds. Put on one zero, their energies agreed within 0.13 meV per atom in nine of ten, but about one magnetic run in fifty ended in another state."}, "notes": ["The moments are spins alone, and a site's is that within a sphere whose radius is about 0.4 of its atom's shortest bond. That holds only a third to three quarters of a 4d or 5d ion's spin.", "The values with spin–orbit coupling rest on a further run, with no atom moved and the spins started along c. All the others leave it out.", "With spin–orbit coupling a gap in r²SCAN is usually too narrow, so it needn't be nearer the real one than the gap without.", "The magnetic orders were compared without spin–orbit coupling, which is strong on Re, and can change which is lowest."], "caution": "Some of these results are doubtful; see the notes after them.", "structure": {"cell": {"a": 6.024, "c": 4.723}, "sites": [["Rb", "2d", "1/3", "2/3", 0.2935], ["Re", "1a", 0, 0, 0], ["F", "6i", 0.1586, 0.8414, 0.7762]], "relaxed_in": "r²SCAN", "starting_structure": "a calculated one from the Materials Project"}, "values": {"magnetic_order": "antiferromagnetic", "kind_of_order_is_decided_in_this_method": true, "net_moment_μB_per_formula_unit": 0.0, "site_moments_μB": {"Re": [1.47, -1.47], "F": [0.07, -0.07]}, "with_spin_orbit": {"sizes_of_spin_moments_μB": {"Re": 1.44}}, "without_it_on_the_same_k_points": {"sizes_of_spin_moments_μB": {"Re": 1.47}}, "list_of_orders": [{"order": "the ground state's order (spins opposed in all of the Re–Re pairs at 4.72 Å and 2/3 at 6.02 Å)", "energy_meV_per_magnetic_atom": -1.1}, {"order": "spins opposed in none of the Re–Re pairs at 4.72 Å and 2/3 at 6.02 Å", "energy_meV_per_magnetic_atom": -0.7}, {"order": "spins opposed in all of the Re–Re pairs at 4.72 Å and none at 6.02 Å", "energy_meV_per_magnetic_atom": -0.4}, {"order": "parallel spins", "energy_meV_per_magnetic_atom": 0}]}, "ground_state": {"method": "r²SCAN", "program": "dft", "energy_above_hull_meV_per_atom": 0}, "notes_on_the_results": {"notes": ["By their coarse meshes of k-points, the list's energies can be several meV off.", "Spins are opposed in all of the Re–Re pairs at 4.72 Å and in 2/3 at 6.02 Å. The spins form alternating (011) layers, 3.5 Å apart.", "This is the lowest state found from five collinear starts. The list's distances and energies, per Re, are from rougher runs with fewer k-points, on the structure relaxed from parallel spins. With the full k-points, and relaxed only where that promised a gain, this state lies 1.1 meV per Re below parallel spins. Relaxing this order promised next to no gain, so its structure is the one to which the parallel start relaxed. The list leaves out the state without moments, which lies at +1983.", "Without a U, the gap in r²SCAN of a compound with moments on an open d shell can be several times too narrow."]}}